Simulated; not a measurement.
{"formula": "NbCoRuZn", "space_group": "F-43m", "property": "relaxed structure and formation energy", "method": {"name": "r²SCAN", "program": "dft", "known_error": "On magnetic metals in our tests, it missed measured formation enthalpies by 0.08 eV per atom and volumes by 2% on average. Its competing phases and elements may have used one too. Put on one zero, their energies agreed within 0.13 meV per atom in nine of ten, but about one magnetic run in fifty ended in another state."}, "notes": ["A learned potential took the relaxation's first steps, and DFT finished it. No distortion of lower symmetry was looked for, except any that an order of spins or orbitals brings, so the crystal may be unstable against one.", "The hull is built from a list of measured and predicted phases of these elements, in the same method. Most of those were relaxed by a learned potential and then loosely by DFT, which in a few left the potential's cell as it was.", "In our tests the cohesive energies of 22 transition metals missed by 0.4 eV per atom on average, and a compound carries its elements' errors in proportion.", "The states at the Fermi level are averaged over about 0.1 eV.", "Our list of phases has no other structure of this formula, so none was compared.", "r²SCAN puts the magnetic metals Cr, Fe and Co too low in energy beside many of their compounds, so one that has been made can seem unstable, most of all where that element is among its competing phases. In our tests, the formation energies of CoSb, Co₂P, Zr₂Co, HfCo₂, FeGe, FeSi and Cr₃Si lay about 0.1 to 0.2 eV per atom above measured ones, but those of Pt's alloys with Cr or Fe (CrPt₃, FePt, FePt₃ and Fe₃Pt) lay about as far below.", "r²SCAN can give a metal moments that are too large, or that the real one lacks, and can choose the wrong order."], "values": {"formation_energy_eV_per_atom": -0.23, "energy_above_hull_meV_per_atom": 25, "cohesive_energy_eV_per_atom": 4.96, "band_gap_eV": 0.0, "states_at_fermi_level_per_eV_per_atom": 0.2, "unenhanced_sommerfeld_coefficient_mJ_per_K2_per_mol_of_atoms": 0.48, "density_g_per_cm3": 9.63, "volume_Å3_per_atom": 13.72, "magnetic_order": "antiferromagnetic", "kind_of_order_is_decided_in_this_method": true, "net_moment_μB_per_formula_unit": 0.0, "dimensions_of_bonding": 3, "is_polar": false, "nearest_neighbours_Å": {"Co–Zn": 2.61, "Nb–Co": 2.61, "Nb–Ru": 2.61}, "neighbours": {"Nb": "4 Co at 2.61 Å, 4 Ru at 2.61 Å and 6 Zn at 3.02 Å", "Co": "4 Nb at 2.61 Å, 4 Zn at 2.61 Å and 6 Ru at 3.02 Å", "Ru": "4 Nb at 2.61 Å, 4 Zn at 2.61 Å and 6 Co at 3.02 Å", "Zn": "4 Co at 2.61 Å, 4 Ru at 2.61 Å and 6 Nb at 3.02 Å"}, "lowest_mixture_of_other_formulas": [{"formula": "NbCo2Zn", "space_group": "Fm-3m", "share_of_atoms": 0.5, "formation_energy_eV_per_atom": -0.182, "structure_is_from": "the Materials Project"}, {"formula": "NbRu2Zn", "space_group": "Fm-3m", "share_of_atoms": 0.5, "formation_energy_eV_per_atom": -0.327, "structure_is_from": "the Materials Project"}], "energy_above_that_mixture_meV_per_atom": 25}, "structure": {"cell": {"a": 6.033}, "sites": [["Nb", "4a", 0, 0, 0], ["Co", "4c", 0.25, 0.25, 0.25], ["Ru", "4d", 0.75, 0.75, 0.75], ["Zn", "4b", 0.5, 0.5, 0.5]], "relaxed_in": "r²SCAN", "before_relaxation": {"source": "a calculated one from the Open Quantum Materials Database", "space_group": "F-43m", "cell": {"a": 6.068}, "sites": [["Nb", "4a", 0, 0, 0], ["Co", "4c", 0.25, 0.25, 0.25], ["Ru", "4d", 0.75, 0.75, 0.75], ["Zn", "4b", 0.5, 0.5, 0.5]]}}, "notes_on_the_results": {"notes": ["The formation energy is relative to bcc Nb, ferromagnetic fcc Co (lower in r²SCAN than its usual form), hcp Ru and hcp Zn.", "Its electrons could fill whole bands, but these overlap the next by at least 1.05 eV."]}, "run_times": {"relaxation_and_ground_state": ["The learned potential PET-OMat, first guess at the structure, which DFT may not use (4 atoms): 12 s on 4 vCPUs (AMD EPYC).", "r²SCAN single point, 8 runs: from 6 s (4 atoms, 9×9×9 k-mesh, light settings) to 26 s (8 atoms, 512 k-points, spin-polarised, light settings) on 4 vCPUs (AMD EPYC), summing to 1.9 min.", "r²SCAN single point (8 atoms, 2,048 k-points, spin-polarised): 39 s on 16 vCPUs (AMD EPYC).", "r²SCAN relaxation, 4 runs (4 atoms, 9×9×9 k-mesh, spin-polarised, 5 steps): 15 to 17 s each on 4 vCPUs (AMD EPYC), summing to 64 s.", "r²SCAN relaxation, 3 runs (spin-polarised): from 11 s (4 atoms, 16×16×16 k-mesh, 4 steps) to 24 s (8 atoms, 360 k-points, 5 steps) on 16 vCPUs (AMD EPYC), summing to 51 s.", "r²SCAN single point with band energies (8 atoms, 2,048 k-points, bands at 193 k-points, spin-polarised): 51 s on 16 vCPUs (AMD EPYC).", "Together these used 50 vCPU-minutes."]}}